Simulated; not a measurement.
{"formula": "Gd3ZrO", "space_group": "Pm-3m", "property": "orbital make-up of the electronic states", "method": {"name": "r²SCAN, with Löwdin's projections of the states", "program": "our DFT code", "known_error": "In our tests on 61 crystals, our DFT code and VASP agreed within 0.05 eV on a centre and 1 point on a share nine times in ten, but another choice of orbitals often changes a share by 10 to 60% of itself, and typically moves a centre by 0.1 eV, or by 0.3 for an early metal's d and 0.7 for a metal's p."}, "notes": ["Our DFT code projects the states on free atoms' orbitals, made orthogonal by Löwdin's method, and our own script averages over energy, so counts and shares are approximate.", "A shell's centre is the mean energy of the middle 80% of its filled states, over all its element's atoms, and its marks are the means around their 10% and 90% points. Its count includes its share of the bonds, so a formally empty shell has one too.", "What a shell has below the lowest energy that is counted, as in the 2s bands of N, O and F, is left out, so its count can be short.", "r²SCAN puts Gd's filled 4f states about 3 eV too high, and its empty ones too low.", "Energies are from the Fermi level, and states are counted down to −12 eV. A shell may have gaps between its marks, so its centre is a mean and needn't be a level. Weight in a distant band can pull a mark far out, and the centre too.", "Densities of states are of both spins, and are converged to about 5%, except beside narrow peaks and in dips. Those at the Fermi level are averaged over about 0.1 eV, so beside a steep edge they take in its tail.", "The rest of the states lies in shells that aren't named, such as most elements' outer s, or in no orbital, as between the atoms. Most metals' empty p shells aren't projected on, so their neighbours' counts and shares take in part of that weight.", "The d shell of Gd is wide enough to take in part of the neighbours' states, so its weight in the filled states and at the Fermi level can be too high.", "These states are calculated without spin–orbit coupling, which would split Gd 4f.", "The remaining notes are on the crystal's structure and ground state.", "r²SCAN can give a metal moments that are too large, or that the real one lacks, and can choose the wrong order."], "caution": "The crystal's structure or ground state is in some doubt; see the notes after the results.", "values": {"filled_shells": {"Gd 5d": {"electrons_per_atom": 2.1, "centre_eV": -1.51, "lower_mark_eV": -5.1, "upper_mark_eV": -0.3}, "Gd 4f": {"electrons_per_atom": 7.0, "centre_eV": -5.24, "lower_mark_eV": -5.5, "upper_mark_eV": -5.0}, "Zr 4d": {"electrons_per_atom": 2.8, "centre_eV": -0.99, "lower_mark_eV": -1.9, "upper_mark_eV": -0.2}, "O 2p": {"electrons_per_atom": 4.8, "centre_eV": -5.49, "lower_mark_eV": -6.3, "upper_mark_eV": -4.4}}, "states_at_the_fermi_level_per_eV_per_atom": 0.86, "mean_states_per_eV_per_atom_in_ranges_from_the_fermi_level": {"−1.5 to 0 eV": 0.95, "−0.3 to 0 eV": 0.83, "0 to 0.3 eV": 0.79, "0 to 1.5 eV": 0.99}, "shares_at_the_fermi_level_percent": {"Gd 5d": 53, "Zr 4d": 32, "Gd 4f": 3, "O 2p": 1, "the rest": 11}, "states_at_the_fermi_level_per_eV_per_atom_of_its_element": {"Gd 5d": 0.76, "Gd 4f": 0.05, "Zr 4d": 1.36, "O 2p": 0.05}}, "structure": {"cell": {"a": 4.906}, "sites": [["Gd", "3c", 0, 0.5, 0.5], ["Zr", "1a", 0, 0, 0], ["O", "1b", 0.5, 0.5, 0.5]], "relaxed_in": "r²SCAN", "starting_structure": "a calculated one from the Alexandria database"}, "ground_state": {"method": "r²SCAN", "program": "our DFT code", "energy_above_hull_meV_per_atom": 122, "magnetic_order": "antiferromagnetic"}, "notes_on_the_results": {"notes": ["Within 1.5 eV of the Fermi level the density of states, per eV and atom and averaged over about 0.1 eV, is highest (1.73) at the upper end of that range. Within 1.5 eV of the Fermi level it is lowest (0.62) at +0.30 eV.", "The remaining notes are on the crystal's structure and ground state.", "In its magnetic order, a distortion strains the crystal by up to 1.0% and shifts atoms by up to 0.06 Å, which is averaged out in the structure that is given."]}, "run_times": {"this_property": ["Our DFT code, r²SCAN single point with density of states (10 atoms, 196 k-points, 1,183-point k-mesh for the density of states, spin-polarised): 48 s on 16 vCPUs (AMD EPYC)."]}}